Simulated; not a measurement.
{"fragment": "Al(CH3)2Cl", "formula": "AlC2H6Cl", "covered_by": "PF3*, 3 in the cell, or 3.3 a nm²", "face": "CoAl(110)", "about": "Part of a network of reactions for the thermal atomic layer deposition of CoAl on itself. The slab was cut from the crystal at rev-vdW-DF2's lattice (a = 2.839 Å), and is 6.2 Å thick, with its lowest 50% of atoms held and Al and Co outermost. It's the face that NiAl and RhAl have lowest in rev-vdW-DF2, and its surface energy is 5% above that of CoAl's own lowest, (210), at the middle of the film's range of chemical potentials. In rev-vdW-DF2's tests of this slab with Cl, CO and an adatom, a finer k-mesh than the energies' moved an energy of adsorption by up to 0.02 eV (0.8%), a wider cell (where the site was the same) by 0.006 eV (0.3%), and more held layers by 0.04 eV (1.9%), where the percentages are of those energies' mean size. The clean slab has no moment in rev-vdW-DF2, but r²SCAN+rVV10 has a magnetic state that is 41 meV an atom lower, which isn't used.", "method": "Plane-wave PAW DFT in our DFT code. rev-vdW-DF2 made the structures and vibrations, from starts that learned potentials proposed, and r²SCAN+rVV10, optB88-vdW and RPBE are single points on those structures. optB88-vdW is close kin to rev-vdW-DF2, so their agreement shows little. RPBE has no dispersion, so it binds large fragments too weakly, to the slab and to each other. A star marks what is adsorbed. Energies are electronic, with no zero-point energy unless they say so. PET-MAD ran with D3 dispersion. The slab is Al32Co32, with its lowest 32 atoms held, in a cell of 0.91 nm² by 25 Å, with a dipole correction. Its k-mesh is 2×2 shifted for structures and 3×3 shifted for energies, which are extrapolated from a Gaussian smearing of 0.2 eV. Each energy had a search for lower electronic states. rev-vdW-DF2's also tested for a magnet, and the other methods have spin only where it found one. In a bond or a structure the slab's atoms are marked (s) and the layer's (l), and z is from the slab's highest atom under the layer alone. Atoms count as bonded within 1.22 times the sum of their covalent radii plus 0.1 Å, and hollows of different stacking aren't told apart. Wavenumbers are with the slab held still, so by the reduced mass the stretch of a bond to one of its atoms is too low, by up to about half where that atom is much the lighter. The layer is held still too, so the stretch of a heavy atom's bond to one of its light atoms can be several times too low. The layer's copies are spectators, and whatever the equation names is added to them. Every structure has that same count, which stay whole on the slab but are arranged anew, and its energy is taken against the layer alone, as its own search arranged it, which needn't be the lowest way. What is added can squeeze the spectators into the rest of a small cell, which can cost more than on a wide face at this coverage. Only a metal atom that is added, bare or in a complex, may bond to spectators, and not if one of its ligands is their like. Any other bond to one counts as another species, and so as another step. Whether such a layer would form, or last at a process's temperature, isn't tested here.", "the_layer_alone_in_rev-vdW-DF2": {"copies_by_their_bonds": {"P to 1 Co": 3}}, "known_errors": ["Against 9 binding energies of H, O and small molecules on Ru, Rh and Ir, derived from measurements, the mean absolute error was 0.33 eV (29% of the mean size) in rev-vdW-DF2, 0.49 (43%) in r²SCAN+rVV10, 0.33 (29%) in optB88-vdW and 0.29 (25%) in RPBE. In rev-vdW-DF2, all of them were too strong. RPBE's error is mostly that of NH₃ and two alkanes, which it binds too weakly or not at all. In rev-vdW-DF2, 7 differences between them of over 0.2 eV (0.61 on average) were 25% off, and 100% had the right sign. So rev-vdW-DF2 missed our pass mark (0.2 eV and 25%, with differences under 50% off and 85% right in sign). Trends between faces are barely tested. No measured case had a halogen, a precursor or a large ligand, or was on Mo or a compound.", "In all 26 whole reactions that were checked against tabulated enthalpies (of metal halides, carbonyls and RuO₄), all four methods put the way from the gaseous precursor to the film too far uphill, by a mean 1.6 to 1.9 eV a molecule (47% to 57% of the mean size). Their spread doesn't show this error, and how it's shared among the steps is unknown.", "That check is of clean faces. Among spectators only two values were checked, water's binding among O on Ru and CO's barrier to burning among O on Rh (with 0.44 of a layer, against the measured 0.5), and the mean absolute error was 0.18 eV (20% of the mean size) in rev-vdW-DF2, 0.33 (37%) in r²SCAN+rVV10, 0.18 (21%) in optB88-vdW and 0.27 (30%) in RPBE. These are too few for a pass.", "A lower arrangement may exist. A fragment that is no step's reactant has seldom had such a start.", "Of 161 random states and tops on covered faces, a search twice as long from another seed found one lower by over 0.1 eV for 29 (18%), by 1.12 eV at most, and only a higher one for 25. It found one for 1 of the 2 that had none.", "In 14 random cases with no spin in the narrower cells, VASP's r²SCAN+rVV10 gave the saddles' heights over their two ends within 0.008 eV of this program's on average (1.0% of their mean size), and 0.04 eV at worst."], "search": "The learned potential PET-MAD relaxed 56 starts, and then 32 changes to the lowest. The starts brought the free molecule down onto the layer or into a hole in it, or took its poses from the clean face, so a lower form may lie behind a barrier. Some were set aside, as it broke up (5 starts); a spectator broke up (2 starts). Another learned potential relaxed the lowest again. DFT relaxed 6 of the proposed structures.", "reaction": "Al(CH3)2Cl(g) → Al(CH3)2Cl*", "its_energy_eV": {"covered": {"rev-vdW-DF2": -1.26, "r²SCAN+rVV10": -1.66, "optB88-vdW": -1.26, "RPBE": 0.48, "range": "2.14 eV, 184% of their mean size (0.40 eV without RPBE)", "signs": "differ, but only by RPBE's"}, "clean": {"rev-vdW-DF2": -1.55, "r²SCAN+rVV10": -1.72, "optB88-vdW": -1.54, "RPBE": -0.54}}, "rise_from_the_clean_face_eV": {"rev-vdW-DF2": 0.29, "r²SCAN+rVV10": 0.06, "optB88-vdW": 0.28, "RPBE": 1.02, "range": "0.96 eV, 233% of their mean size (0.23 eV without RPBE)", "signs": "agree"}, "entrance": "PET-MAD pressed the molecule through the layer onto the slab and lifted it off in several ways, and DFT relaxed only the highest point of the lowest one or two, with the height of its centre held and springs that keep its bonds from stretching far, which can raise it. A point whose layer then moved by over 0.8 Å is passed over, so the easiest way in may be lower. It lay 4.0 Å from the slab, and at -0.35 eV against the free molecule in rev-vdW-DF2. So no clear barrier over the gas was seen, but the potential may hide one further in. The layer moved by up to 0.7 Å in that relaxation, so a point further in may lie higher.", "in_rev-vdW-DF2": {"bonded": "Al to 2 Al and 1 Co; Cl to 2 Al and 1 Co", "bonded_on_the_clean_face": "Al to 2 Al and 2 Co; Cl to 1 Co", "bonds_to_the_slab_Å": {"Al1–Co(s)": [2.32], "Al1–Al(s)": [2.97, 3.16], "Cl10–Co(s)": [2.4], "Cl10–Al(s)": [2.58, 2.72]}, "own_bonds_Å": {"Al1–C2": 1.96, "Al1–C6": 2.02, "Al1–Cl10": 2.79}, "bader_charge_e": 0.03, "bader_charges_e": {"Al1": 2.09, "C2": -0.71, "C6": -0.72, "Cl10": -0.72}, "work_function_eV": {"the_layer_alone": 5.49, "with_it": 5.31}, "wavenumbers_cm-1": "68 102 111 121 133 142 153 192 194 212 266 307 530 543 548 635 642 700 1169 1234 1285 1393 1402 1404 2627 2936 2960 3003 3030 3047", "to_the_nearest_spectators_Å": ["H7–P(l) 2.72", "Cl10–P(l) 3.26", "Cl10–P(l) 3.37"], "structure_Å": "Al1 0.00 0.00 2.03; C2 -0.69 -0.74 3.71; H3 -1.07 -1.76 3.61; H4 -1.51 -0.11 4.09; H5 0.11 -0.73 4.46; C6 0.99 1.71 2.41; H7 1.48 2.50 1.76; H8 1.82 1.41 3.07; H9 0.26 2.30 2.99; Cl10 2.07 -1.86 2.00; Al(s) -1.22 1.97 -0.11; Al(s) 2.08 -0.32 -0.07; Co(s) -0.40 -0.31 -0.24; Al(s) 0.42 -2.58 -0.03; Co(s) 2.93 -2.62 -0.11; P(l) 3.15 4.63 2.04; P(l) 4.88 -0.20 2.01; P(l) 1.15 -5.11 2.02"}, "doubts": ["Some of these results are doubtful; see the notes after them."], "notes_on_the_results": {"doubts": ["In rev-vdW-DF2 1 of 5 starts of Al(CH3)2Cl* on the clean face didn't stay as they were. The lowest of those became Al(CH3)Cl* + CH3*, 0.42 eV below the given state, which may be short-lived.", "On PET-MAD 31 of 112 starts of Al(CH3)2Cl* on the clean face broke up, so it may split as it lands. Its state is only the lowest that stayed whole."]}, "run_times": ["a search for a fragment's layers with the learned potential PET-MAD (96 atoms): 2,030 s on 16 vCPUs (AMD EPYC).", "anneals by molecular dynamics, and relaxations with a learned potential, and not DFT (76 atoms): 91 s on one shared H100.", "relaxations with a learned potential, and not DFT, 2 runs (76 to 86 atoms): 1 to 2 s each on one shared H100.", "rev-vdW-DF2 relaxation of a slab in our DFT code, 11 runs (76 to 86 atoms): 34 to 146 s each on 16 vCPUs (AMD EPYC, Intel Xeon).", "rev-vdW-DF2 single point on a slab in our DFT code, with a search for lower electronic states, 8 runs (76 to 86 atoms): 16 to 1,277 s each on 16 vCPUs (AMD EPYC, Intel Xeon).", "a search for a fragment's poses with the learned potential PET-MAD (74 atoms): 1,308 s on 16 vCPUs (AMD EPYC).", "a search for a fragment's poses among spectators with the learned potential PET-MAD (86 atoms): 738 s on 16 vCPUs (Intel Xeon).", "r²SCAN+rVV10 single point on a slab in our DFT code, with a search for lower electronic states, 4 runs (76 to 86 atoms): 149 to 270 s each on 16 vCPUs (Intel Xeon).", "optB88-vdW single point on a slab in our DFT code, with a search for lower electronic states, 4 runs (76 to 86 atoms): 37 to 94 s each on 16 vCPUs (AMD EPYC, Intel Xeon).", "RPBE single point on a slab in our DFT code, with a search for lower electronic states, 4 runs (76 to 86 atoms): 25 to 77 s each on 16 vCPUs (AMD EPYC, Intel Xeon).", "rev-vdW-DF2 force constants of an adsorbate by finite differences in our DFT code, 2 runs (86 atoms): 343 to 734 s each on 16 vCPUs (AMD EPYC, Intel Xeon).", "rev-vdW-DF2 relaxation with a molecule's height held in our DFT code, with the learned potential PET-MAD choosing the steps, 2 runs (86 atoms): 63 to 157 s each on 16 vCPUs (AMD EPYC)."]}